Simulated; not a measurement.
{"formula": "Ba2ThF8", "space_group": "I4/mmm", "property": "relaxed structure and formation energy", "method": {"name": "r²SCAN", "program": "our DFT code", "known_error": "On oxides and halides in our tests, it missed measured formation enthalpies by 0.07 eV per atom and volumes by 1% on average. Its competing phases and elements may have used any of our builds. Put on one zero, their energies agreed within 0.13 meV per atom in nine of ten, but about one magnetic run in fifty ended in another state."}, "notes": ["A learned potential took the relaxation's first steps, and DFT finished it. No distortion of lower symmetry was looked for, except any that an order of spins or orbitals brings, so the crystal may be unstable against one.", "The values with spin–orbit coupling rest on a further run, with no atom moved. All the others leave it out. In our tests on ThN and ThTe, the coupling raised the formation energy by 0.01 eV per atom in our DFT code, but by 0.06 and 0.03 in VASP.", "The hull is built from a list of measured and predicted phases of these elements, in the same method. Most of those were relaxed by a learned potential and then loosely by DFT, which in a few left the potential's cell as it was.", "In our tests the cohesive energies of Th to Cm missed by up to 1 eV per atom.", "The formation energy is relative to bcc Ba, fcc Th and F₂ molecules.", "Our list of phases has no other structure of this formula, so none was compared.", "Thorium has no stable isotope, so this crystal is radioactive.", "The gap of a halide in r²SCAN is typically 25 to 35% too narrow, by our tests."], "structure": {"cell": {"a": 6.309, "c": 11.361}, "sites": [["Ba", "4d", 0, 0.5, 0.25], ["Th", "2a", 0, 0, 0], ["F", "16m", 0.2109, 0.2109, 0.1224]], "relaxed_in": "r²SCAN", "before_relaxation": {"source": "a calculated one, made by putting other elements into a structure from the Materials Project or the Crystallography Open Database and relaxing it with the learned potential PET-OMat", "space_group": "I4/mmm", "cell": {"a": 6.393, "c": 11.421}, "sites": [["Ba", "4d", 0, 0.5, 0.25], ["Th", "2a", 0, 0, 0], ["F", "16m", 0.2096, 0.2096, 0.1221]]}}, "values": {"formation_energy_eV_per_atom": -4.286, "energy_above_hull_meV_per_atom": 44, "cohesive_energy_eV_per_atom": 5.84, "band_gap_eV": 7.54, "gap_is_direct": true, "least_direct_gap_eV": 7.54, "density_g_per_cm3": 4.84, "volume_Å3_per_atom": 20.56, "magnetic_order": "none", "formation_energy_with_spin_orbit_eV_per_atom": -4.286, "band_gap_with_spin_orbit_eV": 7.53, "least_direct_gap_with_spin_orbit_eV": 7.53, "dimensions_of_bonding": 3, "is_polar": false, "nearest_neighbours_Å": {"Th–F": 2.34, "Ba–F": 2.68}, "neighbours": {"Ba": "8 F at 2.68 Å [distorted BaF₈ cube]", "Th": "8 F at 2.34 Å [ThF₈ cube]", "F": "1 Th at 2.34 Å and 2 Ba at 2.68 Å"}, "lowest_mixture_of_other_formulas": [{"formula": "BaThF6", "space_group": "P-1", "share_of_atoms": 0.727, "formation_energy_eV_per_atom": -4.384, "structure_is_by_analogy": true}, {"formula": "BaF2", "space_group": "Fm-3m", "share_of_atoms": 0.273, "formation_energy_eV_per_atom": -4.183, "structure_is_from": "the Materials Project"}], "energy_above_that_mixture_meV_per_atom": 44}, "notes_on_the_results": {"notes": ["Through its 8 F, Ba shares edges with 4 Ba and 4 Th. Through its 8 F, Th shares edges with 8 Ba.", "No moments survive from a start with parallel spins.", "The band gap is direct, at Γ."]}, "run_times": {"relaxation_and_ground_state": ["The learned potential PET-MAD, first guess at the structure, which DFT may not use (11 atoms): 12 s on 4 vCPUs (AMD EPYC).", "Our DFT code, r²SCAN single point, 3 runs (11 atoms): from 7 s (32 k-points) to 11 s (36 k-points, spin-polarised) on 4 vCPUs (AMD EPYC), summing to 27 s.", "Our DFT code, r²SCAN relaxation (11 atoms, 36 k-points, 4 steps): 9 s on 4 vCPUs (AMD EPYC).", "Our DFT code, r²SCAN single point with band energies, 2 runs (11 atoms, 36 k-points): 6 s (bands at 3 k-points) and 11 s (bands at 49 k-points) on 4 vCPUs (AMD EPYC).", "Our DFT code, r²SCAN+SOC single point with band energies (11 atoms, 32 k-points, bands at 9 k-points): 15 s on 4 vCPUs (AMD EPYC).", "Together these used 5.3 vCPU-minutes."]}}